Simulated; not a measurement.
{"formula": "Ba5NiAg", "space_group": "C2/c", "property": "orbital make-up of the electronic states", "method": {"name": "r²SCAN, with Löwdin's projections of the states", "program": "our DFT code", "known_error": "In our tests on 61 crystals, our DFT code and VASP agreed within 0.05 eV on a centre and 1 point on a share nine times in ten, but another choice of orbitals often changes a share by 10 to 60% of itself, and typically moves a centre by 0.1 eV, or by 0.3 for an early metal's d and 0.7 for a metal's p."}, "notes": ["Our DFT code projects the states on free atoms' orbitals, made orthogonal by Löwdin's method, and our own script averages over energy, so counts and shares are approximate."], "caution": "Some of these results are doubtful; see the notes after them.", "values": {"filled_shells": null, "shares_at_the_fermi_level_percent": null}, "structure": {"cell": {"a": 13.81, "b": 9.741, "c": 11.401, "beta": 113.06}, "sites": [["Ba", "4e", 0, 0.0861, 0.25], ["Ba", "8f", 0.0517, 0.3025, 0.9672], ["Ba", "8f", 0.2386, 0.0723, 0.6399], ["Ni", "4a", 0, 0, 0], ["Ag", "4e", 0, 0.43, 0.25]], "relaxed_in": "r²SCAN", "starting_structure": "a calculated one from the Alexandria database"}, "ground_state": {"method": "r²SCAN", "program": "our DFT code", "energy_above_hull_meV_per_atom": 75, "magnetic_order": "ferromagnetic", "kind_of_order_is_decided_in_this_method": false}, "notes_on_the_results": {"notes": ["A run for this analysis departs from the ground state's: a moment differs by 0.32 μB. So one of the two isn't converged, or they are in different states. For that reason its figures, which follow, don't count as the crystal's values. Filled states per atom, of the shells that this analysis covers, with their centre, and in brackets their mean energies around the 10% and the 90% mark: Ba 5p, 6.0 electrons at −14.61 eV (−14.84 to −14.17); Ni 3d, 9.2 electrons at −1.64 eV (−1.76 to −1.49); Ag 4d, 9.9 electrons at −5.04 eV (−5.12 to −4.99). Energies are from the Fermi level, and states are counted down to −12 eV, or −17 for Ba 5p. A shell may have gaps between its marks, and a little weight in a distant band can pull either one far out.", "A run for this analysis departs from the ground state's: a moment differs by 0.32 μB. So one of the two isn't converged, or they are in different states. For that reason its figures, which follow, don't count as the crystal's values. States at the Fermi level, per eV and per atom of each element: Ba 5d 0.849, Ni 3d 0.117 and Ag 4d 0.015. So the states there are 75% Ba 5d, 2% Ni 3d and 23% in other orbitals. The d shell of Ba is wide enough to take in part of its neighbours' states, so its share can be too high. All the states, of both spins, per eV and atom: 0.807 at the Fermi level. Below it they average 0.683 over 0.3 eV and 0.727 over 1.5 eV, and above it 1.213 and 1.456. Within 1.5 eV of the Fermi level, and averaged over about 0.1 eV, that density is highest (2.02) at the lower end of that range. It is lowest (0.52) at −1.35 eV.", "The remaining notes are on the crystal's structure and ground state.", "The magnetic order is undecided, since no order with opposed spins was tried. DFT often gives a metal weak moments that the real one lacks, so this one's may not be real."]}, "run_times": {"this_property": ["Our DFT code, r²SCAN single point with density of states, 4 runs (14 atoms, 567-point k-mesh for the density of states, spin-polarised): from 12 min (100 k-points) to 14 min (245 k-points) on 16 vCPUs, summing to 54 min.", "Of these, the runs added for the analysis of the shells (methods run: r²SCAN) used 6.8 vCPU-hours.", "Of these, the runs added for the analysis of the Fermi level (methods run: r²SCAN) used 7.5 vCPU-hours.", "A calculation may also rest on runs that weren't added for it."]}}